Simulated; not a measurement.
{"formula": "VRh4Pt3", "space_group": "I4/mmm", "property": "electric field gradients and quadrupole couplings", "method": {"name": "r²SCAN", "program": "dft", "known_error": "These runs use's own PAW data, which differ from the ground state's."}, "notes": ["The gradients are for atoms at rest. Vzz is the tensor's principal value of largest size. A coupling is the size of eQVzz/h, for the isotope's tabulated quadrupole moment Q (Stone, IAEA, INDC(NDS)-0833, 2021). A site's number counts its element's sites in the structure's order.", "Spin–orbit coupling is left out, which can move the gradients at and beside Pt. In our tests it moved some heavy elements' by next to nothing, and Bi's in Bi₂Se₃ by over half."], "caution": "Some of these results are doubtful; see the notes after them.", "structure": {"cell": {"a": 3.84, "c": 15.36}, "sites": [["V", "2a", 0, 0, 0], ["Rh", "8g", 0, 0.5, 0.1186], ["Pt", "2b", 0, 0, 0.5], ["Pt", "4e", 0, 0, 0.2544]], "relaxed_in": "r²SCAN", "starting_structure": "a calculated one from the Alexandria database"}, "values": {"sites": {"V": {"Vzz_1e21_V_per_m2": -0.59, "asymmetry": 0.0, "isotope": "51V", "quadrupole_coupling_size_MHz": 0.744, "highest_NQR_line_MHz": 0.159}, "Rh": {"Vzz_1e21_V_per_m2": -0.97, "asymmetry": 0.89}, "Pt1": {"Vzz_1e21_V_per_m2": -5.16, "asymmetry": 0.0, "Vzz_axis": "along c"}, "Pt2": {"Vzz_1e21_V_per_m2": 3.75, "asymmetry": 0.0, "Vzz_axis": "along c"}}}, "ground_state": {"method": "r²SCAN", "program": "dft", "energy_above_hull_meV_per_atom": 17, "magnetic_order": "none"}, "notes_on_the_results": {"notes": ["At Pt2, a coarser mesh of k-points changes the gradient by 11%.", "By Löwdin's projections in the DFT code, Pt1's d orbitals hold 8.77 electrons, and dxy + dx²−y² − (dxz + dyz)/2 − dz² is +0.02, with z along the axis of Vzz; Pt2's d orbitals hold 8.91 electrons, and dxy + dx²−y² − (dxz + dyz)/2 − dz² is −0.05, with z along the axis of Vzz. These counts move charge from anions to cations, so they compare only between sites with like neighbours, and to about 0.03 electron. A positive imbalance makes Vzz more positive, but uneven p orbitals, which aren't counted, often outweigh it.", "The gradient at Pt1 and Pt2 is what is left of large parts that cancel.", "At V and Rh, a coarser mesh of k-points may change the gradient by up to a quarter, or by 0.04 × 10²¹ V/m² where it is small.", "We haven't compared a gradient at Pt1 and Pt2 with measurement, so the known error doesn't cover it.", "Where the asymmetry is near 1, Vzz's sign and axis say little."]}, "run_times": {"this_property": ["r²SCAN single point with electric field gradients (8 atoms, 3,888 k-points): 2.0 min on 4 vCPUs (Intel Xeon).", "r²SCAN single point with electric field gradients on a coarser k-mesh as a check (8 atoms, 1,728 k-points): 53 s on 4 vCPUs (Intel Xeon).", "r²SCAN single point (8 atoms, 800 k-points): 20 s on 4 vCPUs (AMD EPYC).", "Together these used 13 vCPU-minutes."]}}